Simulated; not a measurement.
{"material": "amorphous B₀.₆Y₀.₄O₀.₉₁N₀.₃₉ on 4H-SiC", "family": "amorphous insulators on GaN and silicon carbide", "design": {"channel": "4H-SiC", "host": "B", "guest": "Y", "share": 0.4, "nitrogen": 0.3}, "what": "one periodic stack of amorphous B₀.₆Y₀.₄O₀.₉₁N₀.₃₉ and 4H-SiC(0001), with two interfaces", "formula": "Y20B30C120H24N22O54Si120", "method": "Quenched from the melt with the learned potential PET-MAD, and partly relaxed in r²SCAN with the channel's inner planes held. The barriers use this stack's line-up, HSE06 edges for the channel, and dielectric-dependent PBE0 edges for the vibrating glass. The channel is two mirrored halves, whose backs are capped with hydrogen and face each other across a gap.", "check_against_measurements": {"summary": "Barriers for holes were compared with 18 photoemission values from three groups, mostly of simple oxides on GaN. A change of insulator within one group's values was 0.63 eV off, against 1.03 eV for predicting no change, but among the metal oxides alone it was hardly better than predicting no change. Barriers for electrons failed the same check (1.6 eV off, no better than no change), and oxynitrides, the interface's own dipole and the other properties are unchecked.", "properties": {"barrier for holes": {"bar": "missed, with an error in a change of 0.63 eV, where 0.5 was allowed and predicting no change gives 1.03", "least_change_taken_as_resolved": "0.65 eV"}}, "failed": {"barrier for electrons": "an error in a change of 1.63 eV, against a bar of 0.50 and 1.60 for predicting no change"}}, "known_limit": "Against 12 measured cases on GaN and SiC, ten of this method's conduction edges were within about 0.8 eV, as often high as low. MgO's was about 3 eV too low, and that of an oxide of Al and Ti 1.5 eV too high. So a change in the barrier for electrons between insulators was no better than predicting none.", "caveats": ["By our own rule, a cell is partly crystallised if its cations' strongest Bragg peak is over half a perfect crystal's. Glassy ones have 0.15 to 0.4 of it, and some lie between.", "The hybrid's gaps of these glasses can miss those of real films by about 2 eV either way. Silica's is 9.9 eV against a measured 8.9 (Afanas'ev and Stesmans, 2000), and MgO's barriers on GaN are 2.3 eV for holes and 0.1 for electrons, against a measured 1.2 and 2.8 (Supardan and colleagues, 2019)."], "quench_ps": 13.8, "partly_crystallised": false, "strongest_bragg_peak_of_the_cations": 0.198, "barriers_ev": {"electrons": 1.029, "holes": 1.446}, "r2scan_gap_at_one_k_point_ev": 3.029, "largest_force_left_ev_angstrom": 0.129, "structure_from_learned_potential": {"lattice_angstrom": [[9.228, 5.328, 0.0], [-9.228, 5.328, 0.0], [0.0, 0.0, 45.539]], "sites_fractional": [["Si", 0.9982, 0.5005, 0.604], ["Si", 0.1593, 0.8332, 0.6015], ["Si", 0.9994, 0.9979, 0.6015], ["Si", 0.1714, 0.3452, 0.6038], ["Si", 0.3344, 0.6717, 0.6025], ["Si", 0.3303, 0.1668, 0.6026], ["Si", 0.5018, 0.5022, 0.6032], ["Si", 0.6662, 0.8363, 0.5992], ["Si", 0.4945, 0.0068, 0.6033], ["Si", 0.6684, 0.3368, 0.599], ["Si", 0.8348, 0.6717, 0.5984], ["Si", 0.8315, 0.1594, 0.6046], ["C", 0.1648, 0.6675, 0.5891], ["C", 0.3279, 0.9996, 0.5882], ["C", 0.1651, 0.1715, 0.59], ["C", 0.3377, 0.5061, 0.5883], ["C", 0.4991, 0.8398, 0.5889], ["C", 0.4985, 0.3349, 0.5881], ["C", 0.6644, 0.6676, 0.5876], ["C", 0.8344, 0.0002, 0.5875], ["C", 0.6674, 0.1667, 0.5889], ["C", 0.8359, 0.504, 0.5873], ["C", 0.0002, 0.8363, 0.5856], ["C", 0.9969, 0.3323, 0.5903], ["Si", 0.1661, 0.6665, 0.5471], ["Si", 0.3323, 0.9997, 0.5467], ["Si", 0.1664, 0.1679, 0.5474], ["Si", 0.3341, 0.5008, 0.5469], ["Si", 0.4992, 0.8346, 0.5467], ["Si", 0.4991, 0.3336, 0.5466], ["Si", 0.6655, 0.6663, 0.546], ["Si", 0.834, 0.0007, 0.5462], ["Si", 0.667, 0.166, 0.5469], ["Si", 0.8347, 0.5007, 0.546], ["Si", 0.0007, 0.8343, 0.5453], ["Si", 0.9991, 0.3329, 0.5477], ["C", 0.1667, 0.5, 0.5328], ["C", 0.3333, 0.8333, 0.5328], ["C", 0.1667, 1.0, 0.5328], ["C", 0.3333, 0.3333, 0.5328], ["C", 0.5, 0.6667, 0.5328], ["C", 0.5, 0.1667, 0.5328], ["C", 0.6667, 0.5, 0.5328], ["C", 0.8333, 0.8333, 0.5328], ["C", 0.6667, 1.0, 0.5328], ["C", 0.8333, 0.3333, 0.5328], ["C", 0.0, 0.6667, 0.5328], ["C", 0.0, 0.1667, 0.5328], ["Si", 0.1667, 0.5, 0.4912], ["Si", 0.3333, 0.8333, 0.4912], ["Si", 0.1667, 1.0, 0.4912], ["Si", 0.3333, 0.3333, 0.4912], ["Si", 0.5, 0.6667, 0.4912], ["Si", 0.5, 0.1667, 0.4912], ["Si", 0.6667, 0.5, 0.4912], ["Si", 0.8333, 0.8333, 0.4912], ["Si", 0.6667, 1.0, 0.4912], ["Si", 0.8333, 0.3333, 0.4912], ["Si", 0.0, 0.6667, 0.4912], ["Si", 0.0, 0.1667, 0.4912], ["C", 0.1667, 0.6667, 0.4773], ["C", 0.3333, 0.0, 0.4773], ["C", 0.1667, 0.1667, 0.4773], ["C", 0.3333, 0.5, 0.4773], ["C", 0.5, 0.8333, 0.4773], ["C", 0.5, 0.3333, 0.4773], ["C", 0.6667, 0.6667, 0.4773], ["C", 0.8333, 0.0, 0.4773], ["C", 0.6667, 0.1667, 0.4773], ["C", 0.8333, 0.5, 0.4773], ["C", 0.0, 0.8333, 0.4773], ["C", 0.0, 0.3333, 0.4773], ["Si", 0.1667, 0.6667, 0.4359], ["Si", 0.3333, 0.0, 0.4359], ["Si", 0.1667, 0.1667, 0.4359], ["Si", 0.3333, 0.5, 0.4359], ["Si", 0.5, 0.8333, 0.4359], ["Si", 0.5, 0.3333, 0.4359], ["Si", 0.6667, 0.6667, 0.4359], ["Si", 0.8333, 0.0, 0.4359], ["Si", 0.6667, 0.1667, 0.4359], ["Si", 0.8333, 0.5, 0.4359], ["Si", 0.0, 0.8333, 0.4359], ["Si", 0.0, 0.3333, 0.4359], ["C", 1.0, 0.5, 0.4222], ["C", 0.1667, 0.8333, 0.4222], ["C", 0.0, 0.0, 0.4222], ["C", 0.1667, 0.3333, 0.4222], ["C", 0.3333, 0.6667, 0.4222], ["C", 0.3333, 0.1667, 0.4222], ["C", 0.5, 0.5, 0.4222], ["C", 0.6667, 0.8333, 0.4222], ["C", 0.5, 1.0, 0.4222], ["C", 0.6667, 0.3333, 0.4222], ["C", 0.8333, 0.6667, 0.4222], ["C", 0.8333, 0.1667, 0.4222], ["Si", 1.0, 0.5, 0.3806], ["Si", 0.1667, 0.8333, 0.3806], ["Si", 0.0, 0.0, 0.3806], ["Si", 0.1667, 0.3333, 0.3806], ["Si", 0.3333, 0.6667, 0.3806], ["Si", 0.3333, 0.1667, 0.3806], ["Si", 0.5, 0.5, 0.3806], ["Si", 0.6667, 0.8333, 0.3806], ["Si", 0.5, 1.0, 0.3806], ["Si", 0.6667, 0.3333, 0.3806], ["Si", 0.8333, 0.6667, 0.3806], ["Si", 0.8333, 0.1667, 0.3806], ["C", 0.1667, 0.6667, 0.3668], ["C", 0.3333, 0.0, 0.3668], ["C", 0.1667, 0.1667, 0.3668], ["C", 0.3333, 0.5, 0.3668], ["C", 0.5, 0.8333, 0.3668], ["C", 0.5, 0.3333, 0.3668], ["C", 0.6667, 0.6667, 0.3668], ["C", 0.8333, 0.0, 0.3668], ["C", 0.6667, 0.1667, 0.3668], ["C", 0.8333, 0.5, 0.3668], ["C", 0.0, 0.8333, 0.3668], ["C", 0.0, 0.3333, 0.3668], ["H", 0.1667, 0.6667, 0.3433], ["H", 0.3333, 0.0, 0.3433], ["H", 0.1667, 0.1667, 0.3433], ["H", 0.3333, 0.5, 0.3433], ["H", 0.5, 0.8333, 0.3433], ["H", 0.5, 0.3333, 0.3433], ["H", 0.6667, 0.6667, 0.3433], ["H", 0.8333, 0.0, 0.3433], ["H", 0.6667, 0.1667, 0.3433], ["H", 0.8333, 0.5, 0.3433], ["H", 0.0, 0.8333, 0.3433], ["H", 0.0, 0.3333, 0.3433], ["Si", 0.0129, 0.5072, 0.9989], ["Si", 0.168, 0.8371, 1.0], ["Si", 0.0006, 0.0061, 0.0021], ["Si", 0.1765, 0.3417, 0.998], ["Si", 0.3348, 0.6725, 0.0012], ["Si", 0.3356, 0.1664, 0.0028], ["Si", 0.4973, 0.501, 0.0017], ["Si", 0.6721, 0.8365, 0.9962], ["Si", 0.5012, 0.0037, 0.0016], ["Si", 0.6655, 0.3307, 0.002], ["Si", 0.8245, 0.6563, 0.997], ["Si", 0.8442, 0.1705, 0.9973], ["C", 0.1689, 0.672, 0.0147], ["C", 0.3345, 0.0002, 0.0155], ["C", 0.1706, 0.1712, 0.0141], ["C", 0.3352, 0.5056, 0.0146], ["C", 0.5053, 0.8374, 0.0124], ["C", 0.5014, 0.3357, 0.0154], ["C", 0.6665, 0.6681, 0.0126], ["C", 0.8334, 0.0024, 0.0136], ["C", 0.6735, 0.1675, 0.0134], ["C", 0.8381, 0.4984, 0.0122], ["C", 0.9955, 0.8319, 0.0119], ["C", 0.0069, 0.3376, 0.0122], ["Si", 0.1667, 0.6673, 0.0556], ["Si", 0.3332, 0.9995, 0.0561], ["Si", 0.1673, 0.1679, 0.0555], ["Si", 0.3331, 0.5007, 0.0556], ["Si", 0.5015, 0.834, 0.0548], ["Si", 0.5002, 0.3339, 0.0562], ["Si", 0.6671, 0.6678, 0.0545], ["Si", 0.8325, 0.0002, 0.055], ["Si", 0.6688, 0.1667, 0.0552], ["Si", 0.8348, 0.5, 0.0547], ["Si", 0.9983, 0.8324, 0.0545], ["Si", 0.0012, 0.334, 0.0544], ["C", 0.1667, 0.5, 0.069], ["C", 0.3333, 0.8333, 0.069], ["C", 0.1667, 1.0, 0.069], ["C", 0.3333, 0.3333, 0.069], ["C", 0.5, 0.6667, 0.069], ["C", 0.5, 0.1667, 0.069], ["C", 0.6667, 0.5, 0.069], ["C", 0.8333, 0.8333, 0.069], ["C", 0.6667, 1.0, 0.069], ["C", 0.8333, 0.3333, 0.069], ["C", 0.0, 0.6667, 0.069], ["C", 0.0, 0.1667, 0.069], ["Si", 0.1667, 0.5, 0.1106], ["Si", 0.3333, 0.8333, 0.1106], ["Si", 0.1667, 1.0, 0.1106], ["Si", 0.3333, 0.3333, 0.1106], ["Si", 0.5, 0.6667, 0.1106], ["Si", 0.5, 0.1667, 0.1106], ["Si", 0.6667, 0.5, 0.1106], ["Si", 0.8333, 0.8333, 0.1106], ["Si", 0.6667, 1.0, 0.1106], ["Si", 0.8333, 0.3333, 0.1106], ["Si", 0.0, 0.6667, 0.1106], ["Si", 0.0, 0.1667, 0.1106], ["C", 0.1667, 0.6667, 0.1244], ["C", 0.3333, 0.0, 0.1244], ["C", 0.1667, 0.1667, 0.1244], ["C", 0.3333, 0.5, 0.1244], ["C", 0.5, 0.8333, 0.1244], ["C", 0.5, 0.3333, 0.1244], ["C", 0.6667, 0.6667, 0.1244], ["C", 0.8333, 0.0, 0.1244], ["C", 0.6667, 0.1667, 0.1244], ["C", 0.8333, 0.5, 0.1244], ["C", 0.0, 0.8333, 0.1244], ["C", 0.0, 0.3333, 0.1244], ["Si", 0.1667, 0.6667, 0.1659], ["Si", 0.3333, 0.0, 0.1659], ["Si", 0.1667, 0.1667, 0.1659], ["Si", 0.3333, 0.5, 0.1659], ["Si", 0.5, 0.8333, 0.1659], ["Si", 0.5, 0.3333, 0.1659], ["Si", 0.6667, 0.6667, 0.1659], ["Si", 0.8333, 0.0, 0.1659], ["Si", 0.6667, 0.1667, 0.1659], ["Si", 0.8333, 0.5, 0.1659], ["Si", 0.0, 0.8333, 0.1659], ["Si", 0.0, 0.3333, 0.1659], ["C", 1.0, 0.5, 0.1796], ["C", 0.1667, 0.8333, 0.1796], ["C", 0.0, 0.0, 0.1796], ["C", 0.1667, 0.3333, 0.1796], ["C", 0.3333, 0.6667, 0.1796], ["C", 0.3333, 0.1667, 0.1796], ["C", 0.5, 0.5, 0.1796], ["C", 0.6667, 0.8333, 0.1796], ["C", 0.5, 1.0, 0.1796], ["C", 0.6667, 0.3333, 0.1796], ["C", 0.8333, 0.6667, 0.1796], ["C", 0.8333, 0.1667, 0.1796], ["Si", 1.0, 0.5, 0.2212], ["Si", 0.1667, 0.8333, 0.2212], ["Si", 0.0, 0.0, 0.2212], ["Si", 0.1667, 0.3333, 0.2212], ["Si", 0.3333, 0.6667, 0.2212], ["Si", 0.3333, 0.1667, 0.2212], ["Si", 0.5, 0.5, 0.2212], ["Si", 0.6667, 0.8333, 0.2212], ["Si", 0.5, 1.0, 0.2212], ["Si", 0.6667, 0.3333, 0.2212], ["Si", 0.8333, 0.6667, 0.2212], ["Si", 0.8333, 0.1667, 0.2212], ["C", 0.1667, 0.6667, 0.235], ["C", 0.3333, 0.0, 0.235], ["C", 0.1667, 0.1667, 0.235], ["C", 0.3333, 0.5, 0.235], ["C", 0.5, 0.8333, 0.235], ["C", 0.5, 0.3333, 0.235], ["C", 0.6667, 0.6667, 0.235], ["C", 0.8333, 0.0, 0.235], ["C", 0.6667, 0.1667, 0.235], ["C", 0.8333, 0.5, 0.235], ["C", 0.0, 0.8333, 0.235], ["C", 0.0, 0.3333, 0.235], ["H", 0.1667, 0.6667, 0.2585], ["H", 0.3333, 0.0, 0.2585], ["H", 0.1667, 0.1667, 0.2585], ["H", 0.3333, 0.5, 0.2585], ["H", 0.5, 0.8333, 0.2585], ["H", 0.5, 0.3333, 0.2585], ["H", 0.6667, 0.6667, 0.2585], ["H", 0.8333, 0.0, 0.2585], ["H", 0.6667, 0.1667, 0.2585], ["H", 0.8333, 0.5, 0.2585], ["H", 0.0, 0.8333, 0.2585], ["H", 0.0, 0.3333, 0.2585], ["O", 0.586, 0.8305, 0.8414], ["Y", 0.3262, 0.3189, 0.6725], ["O", 0.2065, 0.5287, 0.6825], ["O", 0.0273, 0.1474, 0.9199], ["B", 0.9822, 0.8294, 0.6475], ["B", 0.2581, 0.4933, 0.8184], ["Y", 0.732, 0.7867, 0.8678], ["N", 0.7495, 0.608, 0.8951], ["B", 0.273, 0.5806, 0.8934], ["N", 0.1638, 0.5341, 0.8182], ["N", 0.1945, 0.3872, 0.6408], ["B", 0.4441, 0.1309, 0.6515], ["O", 0.6506, 0.5652, 0.8467], ["Y", 0.6148, 0.5886, 0.7991], ["O", 0.8495, 0.6977, 0.6343], ["O", 0.0472, 0.1715, 0.8464], ["Y", 0.693, 0.6624, 0.6701], ["B", 0.8034, 0.4374, 0.7026], ["B", 0.0395, 0.8299, 0.8368], ["Y", 0.9277, 0.463, 0.8306], ["O", 0.8623, 0.0472, 0.7805], ["N", 0.8735, 0.1734, 0.959], ["O", 0.6225, 0.2975, 0.9665], ["N", 0.6798, 0.3648, 0.8692], ["N", 0.2719, 0.0509, 0.8945], ["O", 0.9383, 0.444, 0.8791], ["O", 0.4669, 0.113, 0.7238], ["O", 0.3223, 0.6795, 0.9653], ["Y", 0.105, 0.6731, 0.6749], ["B", 0.3473, 0.3173, 0.7616], ["O", 0.1547, 0.9212, 0.8186], ["O", 0.5204, 0.5194, 0.7053], ["N", 0.3314, 0.674, 0.6407], ["O", 0.5838, 0.7702, 0.7807], ["N", 0.4821, 0.0248, 0.6412], ["N", 0.6799, 0.8502, 0.9591], ["O", 0.1046, 0.2005, 0.6863], ["B", 0.2, 0.6193, 0.9484], ["N", 0.8315, 0.2089, 0.8334], ["O", 0.2162, 0.0017, 0.7114], ["N", 0.6968, 0.3312, 0.7207], ["N", 0.2647, 0.2333, 0.786], ["Y", 0.6177, 0.4515, 0.9329], ["N", 0.5032, 0.4332, 0.7609], ["B", 0.2484, 0.5309, 0.6534], ["O", 0.7737, 0.2563, 0.9076], ["Y", 0.4901, 0.8629, 0.6683], ["B", 0.3019, 0.8125, 0.7366], ["B", 0.4639, 0.4417, 0.73], ["N", 0.8268, 0.121, 0.6427], ["Y", 0.0169, 0.3714, 0.9215], ["N", 0.1999, 0.3539, 0.9608], ["O", 0.9891, 0.9615, 0.6374], ["O", 0.3385, 0.2446, 0.8396], ["Y", 0.6157, 0.2733, 0.7669], ["O", 0.7001, 0.8904, 0.9067], ["O", 0.2068, 0.4328, 0.8881], ["O", 0.673, 0.8454, 0.6363], ["Y", 0.2177, 0.7899, 0.8829], ["Y", 0.651, 0.043, 0.9293], ["O", 0.3572, 0.4532, 0.8173], ["O", 0.3177, 0.3189, 0.7307], ["O", 0.8916, 0.1269, 0.7297], ["O", 0.9977, 0.5007, 0.6401], ["B", 0.9415, 0.192, 0.8403], ["O", 0.3848, 0.8692, 0.8383], ["Y", 0.2175, 0.2388, 0.884], ["B", 0.4456, 0.7907, 0.8519], ["Y", 0.0323, 0.0053, 0.7937], ["B", 0.3368, 0.3939, 0.9488], ["B", 0.868, 0.6119, 0.7879], ["O", 0.057, 0.5319, 0.9623], ["N", 0.3442, 0.168, 0.6397], ["O", 0.3529, 0.157, 0.9666], ["O", 0.0456, 0.9525, 0.7482], ["O", 0.9337, 0.8653, 0.8419], ["N", 0.3687, 0.6911, 0.8741], ["Y", 0.4679, 0.1344, 0.848], ["B", 0.7411, 0.8469, 0.9324], ["O", 0.786, 0.608, 0.9629], ["O", 0.4985, 0.1812, 0.9257], ["O", 0.4728, 0.4784, 0.9654], ["N", 0.3594, 0.7408, 0.7545], ["O", 0.1709, 0.8469, 0.9646], ["Y", 0.9948, 0.3139, 0.6744], ["B", 0.5691, 0.2286, 0.7066], ["O", 0.0182, 0.754, 0.9078], ["O", 0.4729, 0.0074, 0.892], ["O", 0.7489, 0.4716, 0.7953], ["O", 0.995, 0.6154, 0.789], ["B", 0.6512, 0.3579, 0.662], ["N", 0.2034, 0.6174, 0.9174], ["B", 0.77, 0.9775, 0.6529], ["O", 0.724, 0.1432, 0.7638], ["B", 0.9751, 0.1293, 0.9488], ["O", 0.3755, 0.3672, 0.9216], ["O", 0.1157, 0.8222, 0.6379], ["O", 0.7508, 0.92, 0.6815], ["B", 0.3159, 0.2964, 0.8141], ["O", 0.6837, 0.3518, 0.6344], ["O", 0.4975, 0.0342, 0.9653], ["B", 0.4081, 0.078, 0.9049], ["B", 0.7943, 0.3526, 0.8853], ["Y", 0.2199, 0.7634, 0.7986], ["O", 0.8618, 0.8244, 0.9255], ["Y", 0.9749, 0.0047, 0.7058], ["B", 0.8775, 0.7169, 0.9095], ["O", 0.9543, 0.8015, 0.6787], ["N", 0.3391, 0.8576, 0.7052], ["O", 0.9468, 0.4884, 0.7021], ["O", 0.8426, 0.7247, 0.786], ["B", 0.3426, 0.992, 0.7122], ["B", 0.477, 0.7529, 0.7651], ["B", 0.831, 0.1112, 0.7562], ["Y", 0.1137, 0.9589, 0.9344], ["B", 0.155, 0.9323, 0.739], ["O", 0.0439, 0.7106, 0.8471], ["B", 0.697, 0.5088, 0.8692], ["B", 0.4853, 0.1632, 0.9569], ["N", 0.2154, 0.8567, 0.7528], ["Y", 0.6666, 0.0209, 0.806], ["O", 0.5194, 0.5112, 0.6399], ["O", 0.0094, 0.038, 0.9658], ["O", 0.7465, 0.4823, 0.678], ["O", 0.5376, 0.131, 0.8055], ["N", 0.5321, 0.2364, 0.6765]]}, "structure_after_r2scan": {"lattice_angstrom": [[9.228, 5.328, 0.0], [-9.228, 5.328, 0.0], [0.0, 0.0, 45.539]], "sites_fractional": [["Si", 0.9974, 0.4979, 0.6036], ["Si", 0.1586, 0.8306, 0.6012], ["Si", 0.9985, 0.9951, 0.6016], ["Si", 0.1713, 0.3423, 0.6036], ["Si", 0.3331, 0.6691, 0.6023], ["Si", 0.3304, 0.1645, 0.603], ["Si", 0.5018, 0.5007, 0.6032], ["Si", 0.6655, 0.8344, 0.5991], ["Si", 0.4934, 0.0035, 0.6033], ["Si", 0.6669, 0.3347, 0.5995], ["Si", 0.8338, 0.669, 0.5984], ["Si", 0.8308, 0.1573, 0.6043], ["C", 0.164, 0.6656, 0.5889], ["C", 0.3271, 0.9975, 0.5881], ["C", 0.1647, 0.1688, 0.5902], ["C", 0.3373, 0.5041, 0.5882], ["C", 0.4984, 0.8373, 0.5887], ["C", 0.498, 0.3331, 0.5882], ["C", 0.6644, 0.6663, 0.5876], ["C", 0.8339, 0.998, 0.5874], ["C", 0.6664, 0.1653, 0.5891], ["C", 0.8344, 0.5012, 0.5874], ["C", 0.9993, 0.8338, 0.5856], ["C", 0.997, 0.3304, 0.59], ["Si", 0.1659, 0.6662, 0.547], ["Si", 0.3321, 0.9993, 0.5467], ["Si", 0.1662, 0.1673, 0.5475], ["Si", 0.3343, 0.5006, 0.5469], ["Si", 0.4991, 0.8343, 0.5467], ["Si", 0.4989, 0.3334, 0.5467], ["Si", 0.6655, 0.666, 0.5461], ["Si", 0.8341, 0.0002, 0.5463], ["Si", 0.6668, 0.1658, 0.5471], ["Si", 0.8344, 0.5003, 0.5462], ["Si", 0.0004, 0.8338, 0.5454], ["Si", 0.999, 0.3324, 0.5476], ["C", 0.1667, 0.5, 0.5328], ["C", 0.3333, 0.8333, 0.5328], ["C", 0.1667, 1.0, 0.5328], ["C", 0.3333, 0.3333, 0.5328], ["C", 0.5, 0.6667, 0.5328], ["C", 0.5, 0.1667, 0.5328], ["C", 0.6667, 0.5, 0.5328], ["C", 0.8333, 0.8333, 0.5328], ["C", 0.6667, 1.0, 0.5328], ["C", 0.8333, 0.3333, 0.5328], ["C", 0.0, 0.6667, 0.5328], ["C", 0.0, 0.1667, 0.5328], ["Si", 0.1667, 0.5, 0.4912], ["Si", 0.3333, 0.8333, 0.4912], ["Si", 0.1667, 1.0, 0.4912], ["Si", 0.3333, 0.3333, 0.4912], ["Si", 0.5, 0.6667, 0.4912], ["Si", 0.5, 0.1667, 0.4912], ["Si", 0.6667, 0.5, 0.4912], ["Si", 0.8333, 0.8333, 0.4912], ["Si", 0.6667, 1.0, 0.4912], ["Si", 0.8333, 0.3333, 0.4912], ["Si", 0.0, 0.6667, 0.4912], ["Si", 0.0, 0.1667, 0.4912], ["C", 0.1667, 0.6667, 0.4773], ["C", 0.3333, 0.0, 0.4773], ["C", 0.1667, 0.1667, 0.4773], ["C", 0.3333, 0.5, 0.4773], ["C", 0.5, 0.8333, 0.4773], ["C", 0.5, 0.3333, 0.4773], ["C", 0.6667, 0.6667, 0.4773], ["C", 0.8333, 0.0, 0.4773], ["C", 0.6667, 0.1667, 0.4773], ["C", 0.8333, 0.5, 0.4773], ["C", 0.0, 0.8333, 0.4773], ["C", 0.0, 0.3333, 0.4773], ["Si", 0.1667, 0.6667, 0.4359], ["Si", 0.3333, 0.0, 0.4359], ["Si", 0.1667, 0.1667, 0.4359], ["Si", 0.3333, 0.5, 0.4359], ["Si", 0.5, 0.8333, 0.4359], ["Si", 0.5, 0.3333, 0.4359], ["Si", 0.6667, 0.6667, 0.4359], ["Si", 0.8333, 0.0, 0.4359], ["Si", 0.6667, 0.1667, 0.4359], ["Si", 0.8333, 0.5, 0.4359], ["Si", 0.0, 0.8333, 0.4359], ["Si", 0.0, 0.3333, 0.4359], ["C", 1.0, 0.5, 0.4222], ["C", 0.1667, 0.8333, 0.4222], ["C", 0.0, 0.0, 0.4222], ["C", 0.1667, 0.3333, 0.4222], ["C", 0.3333, 0.6667, 0.4222], ["C", 0.3333, 0.1667, 0.4222], ["C", 0.5, 0.5, 0.4222], ["C", 0.6667, 0.8333, 0.4222], ["C", 0.5, 1.0, 0.4222], ["C", 0.6667, 0.3333, 0.4222], ["C", 0.8333, 0.6667, 0.4222], ["C", 0.8333, 0.1667, 0.4222], ["Si", 1.0, 0.5, 0.3806], ["Si", 0.1667, 0.8333, 0.3806], ["Si", 0.0, 0.0, 0.3806], ["Si", 0.1667, 0.3333, 0.3806], ["Si", 0.3333, 0.6667, 0.3806], ["Si", 0.3333, 0.1667, 0.3806], ["Si", 0.5, 0.5, 0.3806], ["Si", 0.6667, 0.8333, 0.3806], ["Si", 0.5, 1.0, 0.3806], ["Si", 0.6667, 0.3333, 0.3806], ["Si", 0.8333, 0.6667, 0.3806], ["Si", 0.8333, 0.1667, 0.3806], ["C", 0.1667, 0.6667, 0.3668], ["C", 0.3333, 0.0, 0.3668], ["C", 0.1667, 0.1667, 0.3668], ["C", 0.3333, 0.5, 0.3668], ["C", 0.5, 0.8333, 0.3668], ["C", 0.5, 0.3333, 0.3668], ["C", 0.6667, 0.6667, 0.3668], ["C", 0.8333, 0.0, 0.3668], ["C", 0.6667, 0.1667, 0.3668], ["C", 0.8333, 0.5, 0.3668], ["C", 0.0, 0.8333, 0.3668], ["C", 0.0, 0.3333, 0.3668], ["H", 0.1667, 0.6667, 0.3433], ["H", 0.3333, 0.0, 0.3433], ["H", 0.1667, 0.1667, 0.3433], ["H", 0.3333, 0.5, 0.3433], ["H", 0.5, 0.8333, 0.3433], ["H", 0.5, 0.3333, 0.3433], ["H", 0.6667, 0.6667, 0.3433], ["H", 0.8333, 0.0, 0.3433], ["H", 0.6667, 0.1667, 0.3433], ["H", 0.8333, 0.5, 0.3433], ["H", 0.0, 0.8333, 0.3433], ["H", 0.0, 0.3333, 0.3433], ["Si", 0.0105, 0.5036, 0.999], ["Si", 0.1666, 0.8336, 0.9999], ["Si", 0.9987, 0.0021, 0.0021], ["Si", 0.1736, 0.3374, 0.9979], ["Si", 0.3329, 0.6688, 0.0011], ["Si", 0.3343, 0.1632, 0.0026], ["Si", 0.4947, 0.4977, 0.0013], ["Si", 0.6708, 0.8331, 0.9965], ["Si", 0.4991, 0.0001, 0.0018], ["Si", 0.6637, 0.3274, 0.0017], ["Si", 0.8218, 0.6522, 0.9967], ["Si", 0.8418, 0.1669, 0.9975], ["C", 0.1675, 0.669, 0.0146], ["C", 0.3327, 0.9973, 0.0155], ["C", 0.169, 0.1676, 0.0139], ["C", 0.3332, 0.5023, 0.0145], ["C", 0.5033, 0.8341, 0.0123], ["C", 0.5001, 0.3335, 0.0151], ["C", 0.6644, 0.6645, 0.0125], ["C", 0.8322, 0.9993, 0.0138], ["C", 0.6714, 0.1646, 0.0135], ["C", 0.8363, 0.4954, 0.012], ["C", 0.9939, 0.8286, 0.0116], ["C", 0.0047, 0.3346, 0.0123], ["Si", 0.1665, 0.6669, 0.0555], ["Si", 0.3328, 0.9989, 0.0561], ["Si", 0.1673, 0.1674, 0.0554], ["Si", 0.3328, 0.5002, 0.0555], ["Si", 0.5011, 0.8334, 0.0547], ["Si", 0.5, 0.3336, 0.056], ["Si", 0.6665, 0.6669, 0.0545], ["Si", 0.8322, 0.9996, 0.055], ["Si", 0.6686, 0.1663, 0.0552], ["Si", 0.8344, 0.4993, 0.0546], ["Si", 0.9979, 0.8316, 0.0544], ["Si", 0.0008, 0.3334, 0.0544], ["C", 0.1667, 0.5, 0.069], ["C", 0.3333, 0.8333, 0.069], ["C", 0.1667, 1.0, 0.069], ["C", 0.3333, 0.3333, 0.069], ["C", 0.5, 0.6667, 0.069], ["C", 0.5, 0.1667, 0.069], ["C", 0.6667, 0.5, 0.069], ["C", 0.8333, 0.8333, 0.069], ["C", 0.6667, 1.0, 0.069], ["C", 0.8333, 0.3333, 0.069], ["C", 0.0, 0.6667, 0.069], ["C", 0.0, 0.1667, 0.069], ["Si", 0.1667, 0.5, 0.1106], ["Si", 0.3333, 0.8333, 0.1106], ["Si", 0.1667, 1.0, 0.1106], ["Si", 0.3333, 0.3333, 0.1106], ["Si", 0.5, 0.6667, 0.1106], ["Si", 0.5, 0.1667, 0.1106], ["Si", 0.6667, 0.5, 0.1106], ["Si", 0.8333, 0.8333, 0.1106], ["Si", 0.6667, 1.0, 0.1106], ["Si", 0.8333, 0.3333, 0.1106], ["Si", 0.0, 0.6667, 0.1106], ["Si", 0.0, 0.1667, 0.1106], ["C", 0.1667, 0.6667, 0.1244], ["C", 0.3333, 0.0, 0.1244], ["C", 0.1667, 0.1667, 0.1244], ["C", 0.3333, 0.5, 0.1244], ["C", 0.5, 0.8333, 0.1244], ["C", 0.5, 0.3333, 0.1244], ["C", 0.6667, 0.6667, 0.1244], ["C", 0.8333, 0.0, 0.1244], ["C", 0.6667, 0.1667, 0.1244], ["C", 0.8333, 0.5, 0.1244], ["C", 0.0, 0.8333, 0.1244], ["C", 0.0, 0.3333, 0.1244], ["Si", 0.1667, 0.6667, 0.1659], ["Si", 0.3333, 0.0, 0.1659], ["Si", 0.1667, 0.1667, 0.1659], ["Si", 0.3333, 0.5, 0.1659], ["Si", 0.5, 0.8333, 0.1659], ["Si", 0.5, 0.3333, 0.1659], ["Si", 0.6667, 0.6667, 0.1659], ["Si", 0.8333, 0.0, 0.1659], ["Si", 0.6667, 0.1667, 0.1659], ["Si", 0.8333, 0.5, 0.1659], ["Si", 0.0, 0.8333, 0.1659], ["Si", 0.0, 0.3333, 0.1659], ["C", 1.0, 0.5, 0.1796], ["C", 0.1667, 0.8333, 0.1796], ["C", 0.0, 0.0, 0.1796], ["C", 0.1667, 0.3333, 0.1796], ["C", 0.3333, 0.6667, 0.1796], ["C", 0.3333, 0.1667, 0.1796], ["C", 0.5, 0.5, 0.1796], ["C", 0.6667, 0.8333, 0.1796], ["C", 0.5, 1.0, 0.1796], ["C", 0.6667, 0.3333, 0.1796], ["C", 0.8333, 0.6667, 0.1796], ["C", 0.8333, 0.1667, 0.1796], ["Si", 1.0, 0.5, 0.2212], ["Si", 0.1667, 0.8333, 0.2212], ["Si", 0.0, 0.0, 0.2212], ["Si", 0.1667, 0.3333, 0.2212], ["Si", 0.3333, 0.6667, 0.2212], ["Si", 0.3333, 0.1667, 0.2212], ["Si", 0.5, 0.5, 0.2212], ["Si", 0.6667, 0.8333, 0.2212], ["Si", 0.5, 1.0, 0.2212], ["Si", 0.6667, 0.3333, 0.2212], ["Si", 0.8333, 0.6667, 0.2212], ["Si", 0.8333, 0.1667, 0.2212], ["C", 0.1667, 0.6667, 0.235], ["C", 0.3333, 0.0, 0.235], ["C", 0.1667, 0.1667, 0.235], ["C", 0.3333, 0.5, 0.235], ["C", 0.5, 0.8333, 0.235], ["C", 0.5, 0.3333, 0.235], ["C", 0.6667, 0.6667, 0.235], ["C", 0.8333, 0.0, 0.235], ["C", 0.6667, 0.1667, 0.235], ["C", 0.8333, 0.5, 0.235], ["C", 0.0, 0.8333, 0.235], ["C", 0.0, 0.3333, 0.235], ["H", 0.1667, 0.6667, 0.2585], ["H", 0.3333, 0.0, 0.2585], ["H", 0.1667, 0.1667, 0.2585], ["H", 0.3333, 0.5, 0.2585], ["H", 0.5, 0.8333, 0.2585], ["H", 0.5, 0.3333, 0.2585], ["H", 0.6667, 0.6667, 0.2585], ["H", 0.8333, 0.0, 0.2585], ["H", 0.6667, 0.1667, 0.2585], ["H", 0.8333, 0.5, 0.2585], ["H", 0.0, 0.8333, 0.2585], ["H", 0.0, 0.3333, 0.2585], ["O", 0.5816, 0.799, 0.8421], ["Y", 0.3225, 0.3139, 0.6734], ["O", 0.2077, 0.5235, 0.6822], ["O", 0.0171, 0.1358, 0.9196], ["B", 0.9821, 0.8248, 0.6475], ["B", 0.247, 0.4752, 0.8183], ["Y", 0.7374, 0.7749, 0.8688], ["N", 0.7472, 0.5922, 0.8957], ["B", 0.2622, 0.563, 0.8928], ["N", 0.1522, 0.5152, 0.8172], ["N", 0.1948, 0.3821, 0.6406], ["B", 0.4426, 0.1233, 0.6518], ["O", 0.6455, 0.5505, 0.8477], ["Y", 0.6053, 0.5752, 0.8006], ["O", 0.8486, 0.6935, 0.6344], ["O", 0.0444, 0.1579, 0.8425], ["Y", 0.694, 0.6563, 0.6704], ["B", 0.8031, 0.4271, 0.7034], ["B", 0.0452, 0.82, 0.8374], ["Y", 0.9224, 0.4502, 0.8314], ["O", 0.8447, 0.0196, 0.7849], ["N", 0.8687, 0.166, 0.9591], ["O", 0.6219, 0.2912, 0.9661], ["N", 0.6646, 0.3456, 0.8708], ["N", 0.2646, 0.0408, 0.895], ["O", 0.924, 0.434, 0.88], ["O", 0.4638, 0.103, 0.7244], ["O", 0.3186, 0.6715, 0.9652], ["Y", 0.1049, 0.6679, 0.6747], ["B", 0.3453, 0.3055, 0.7619], ["O", 0.1565, 0.9114, 0.8186], ["O", 0.5181, 0.5077, 0.7057], ["N", 0.3289, 0.6701, 0.6404], ["O", 0.5689, 0.7514, 0.7815], ["N", 0.4793, 0.0164, 0.6412], ["N", 0.6779, 0.8441, 0.9592], ["O", 0.0999, 0.1969, 0.6872], ["B", 0.1956, 0.608, 0.9485], ["N", 0.8231, 0.1945, 0.8346], ["O", 0.2128, 0.9941, 0.7127], ["N", 0.6985, 0.3164, 0.7212], ["N", 0.2628, 0.2204, 0.7862], ["Y", 0.6083, 0.44, 0.9331], ["N", 0.5002, 0.4225, 0.7613], ["B", 0.2493, 0.527, 0.6531], ["O", 0.766, 0.2317, 0.906], ["Y", 0.4876, 0.8556, 0.6687], ["B", 0.2973, 0.8005, 0.7365], ["B", 0.4622, 0.4301, 0.7305], ["N", 0.8287, 0.1191, 0.6421], ["Y", 0.0067, 0.3592, 0.9217], ["N", 0.1936, 0.3455, 0.9605], ["O", 0.9886, 0.9569, 0.6374], ["O", 0.3313, 0.2302, 0.84], ["Y", 0.6126, 0.2557, 0.7676], ["O", 0.6838, 0.8693, 0.9067], ["O", 0.1884, 0.4146, 0.8869], ["O", 0.6712, 0.8438, 0.6362], ["Y", 0.2145, 0.7773, 0.8846], ["Y", 0.6436, 0.0274, 0.9295], ["O", 0.3475, 0.4371, 0.8181], ["O", 0.3162, 0.3059, 0.7308], ["O", 0.8767, 0.0892, 0.7337], ["O", 0.9976, 0.4959, 0.6398], ["B", 0.9357, 0.178, 0.8389], ["O", 0.3969, 0.8572, 0.8362], ["Y", 0.2081, 0.2264, 0.8841], ["B", 0.4418, 0.7682, 0.8514], ["Y", 0.0294, 0.9964, 0.7951], ["B", 0.3302, 0.388, 0.9483], ["B", 0.8586, 0.5978, 0.7893], ["O", 0.0524, 0.524, 0.9622], ["N", 0.3453, 0.1647, 0.6402], ["O", 0.3524, 0.1531, 0.9664], ["O", 0.0407, 0.9389, 0.7496], ["O", 0.9387, 0.8524, 0.8435], ["N", 0.3553, 0.6719, 0.8731], ["Y", 0.4593, 0.1227, 0.8493], ["B", 0.7325, 0.8333, 0.9323], ["O", 0.7808, 0.6021, 0.9626], ["O", 0.4945, 0.1705, 0.9255], ["O", 0.4668, 0.4741, 0.9649], ["N", 0.3477, 0.7195, 0.7532], ["O", 0.1697, 0.8408, 0.9645], ["Y", 0.9942, 0.3116, 0.6732], ["B", 0.5678, 0.2167, 0.7072], ["O", 0.0139, 0.7416, 0.9089], ["O", 0.4578, 0.9861, 0.8932], ["O", 0.742, 0.4559, 0.7964], ["O", 0.9877, 0.6055, 0.7899], ["B", 0.6491, 0.3499, 0.6629], ["N", 0.1989, 0.6025, 0.9175], ["B", 0.7714, 0.9755, 0.6526], ["O", 0.7016, 0.1057, 0.7653], ["B", 0.9676, 0.1197, 0.9489], ["O", 0.3682, 0.3611, 0.9209], ["O", 0.115, 0.8172, 0.6376], ["O", 0.756, 0.9192, 0.6812], ["B", 0.3088, 0.2816, 0.8144], ["O", 0.6798, 0.3491, 0.6349], ["O", 0.4952, 0.0273, 0.9654], ["B", 0.3991, 0.0643, 0.9057], ["B", 0.781, 0.3332, 0.8856], ["Y", 0.2142, 0.7482, 0.7987], ["O", 0.8549, 0.8142, 0.9244], ["Y", 0.9763, 0.9976, 0.7062], ["B", 0.8725, 0.7019, 0.9105], ["O", 0.9558, 0.7958, 0.6787], ["N", 0.3337, 0.8486, 0.7052], ["O", 0.9472, 0.4814, 0.7023], ["O", 0.8311, 0.7091, 0.7879], ["B", 0.3382, 0.9827, 0.7131], ["B", 0.4636, 0.7334, 0.7653], ["B", 0.812, 0.0752, 0.7594], ["Y", 0.1066, 0.9483, 0.9348], ["B", 0.1525, 0.9234, 0.7403], ["O", 0.0531, 0.7017, 0.8472], ["B", 0.6886, 0.4918, 0.8703], ["B", 0.4835, 0.1559, 0.9568], ["N", 0.2165, 0.8496, 0.7535], ["Y", 0.6474, 0.9981, 0.8091], ["O", 0.5202, 0.5102, 0.6398], ["O", 0.0043, 0.0298, 0.9658], ["O", 0.745, 0.4731, 0.6792], ["O", 0.5328, 0.1233, 0.8072], ["N", 0.5325, 0.2259, 0.677]]}, "definitions": "The barrier for holes is the channel's valence edge less the insulator's, and that for electrons is the insulator's conduction edge less the channel's. By our own rule, the glass's valence edge passes over one filled level for every 20 anions, which in oxides usually puts it 0.2 to 0.7 eV under the highest, and with nitrogen can put it further. Its conduction edge passes over up to as many empty levels that are spread over fewer than ten atoms.", "run_times": ["r²SCAN and HSE06 on the channel's crystal (8 atoms): 8 s on 16 vCPUs (Intel Xeon).", "melt, quench and vibrations of the glass with PET-MAD, 6 runs (120 atoms): 2,911 to 3,081 s each on 4 vCPUs (AMD EPYC).", "r²SCAN relaxation of the glass in the DFT code, 6 runs (120 atoms): 282 to 682 s each on 16 vCPUs (Intel Xeon).", "levels of the glass in the DFT code, once with HSE06 and twice with dielectric-dependent PBE0, 6 runs (120 atoms): 299 to 639 s each on 16 vCPUs (Intel Xeon).", "melt and quench of the insulator on the channel with PET-MAD, 10 runs (294 atoms): 833 to 1,771 s each on 16 vCPUs (AMD EPYC, Intel Xeon).", "r²SCAN relaxation of the stack in the DFT code, 10 runs (390 atoms): 203 to 531 s each on 16 vCPUs (Intel Xeon)."]}